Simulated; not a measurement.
{"subject": "Diffusion of one Rh adatom on TiN(111), with a full layer of O in the places of the next N", "series": ["Adatoms on TiN(111), with a full layer of O in the places of the next N, in which the adatom changes"], "substrate": "The cell has Ti₄₈N₃₆O₂₄ and one adatom, in 10.35 × 10.35 Å at 120°, and is 24.7 Å high. The slab was cut from the bulk crystal, with 7 atomic layers, of which 4 are Ti. The lowest 3 are held at the bulk's places. A held layer of O covers its back. Its lattice constants are r²SCAN+rVV10's. The full, ordered layer is an idealised ending. The clean slab was relaxed in each semilocal method, also from one random shake, which found nothing lower by over 0.02 eV.", "method": {"r²SCAN+rVV10": "Plane-wave PAW in the DFT code, with a cutoff of 570 eV (the middle of a smooth one), 3 × 3 k-points centred on Γ, Gaussian smearing of 0.15 eV extrapolated to zero, and a dipole correction. Spin is collinear, with a free moment. Each site and saddle is converged to 0.03 eV/Å on DFT's own forces, and each saddle's DFT curvature along its path is negative or nearly zero, unless a doubt says otherwise. Forces had an SCF tolerance of 1e-6 eV an atom, which is looser than the default. Each energy had the default, and the program's search for lower electronic states.", "rev-vdW-DF2": "Converged in the same way in the same cell, with a cutoff of 510 eV. Its points began at r²SCAN+rVV10's, and it had no search of its own for other sites or paths.", "RPBE": "Converged in the same way in the same cell, with a cutoff of 510 eV. Its points began at r²SCAN+rVV10's, and it had no search of its own for other sites or paths.", "search": "The learned potential PET-MAD-S v1.6.0, corrected to this case's 20 r²SCAN+rVV10 points, proposed the structures. From 6 unlike places it found 2 sites and traced 1 path between sites. Exchange with the surface's atoms isn't covered. Every energy here is DFT's, but which sites a saddle joins, and the stability of each point in other directions, rest on that corrected potential.", "left_out": "The energies have no zero-point or thermal part, and no spin–orbit coupling. The cell is neutral, and the surface has no defects but those named."}, "known_errors": ["Against 87 measured barriers on flat faces, mostly of metals, r²SCAN+rVV10's median error is 26% (0.08 eV), more often too high than too low, which misses our mark of 20%. Between cases that share an adatom or a substrate and differ by over 0.1 eV, it has the right order in 169 of 186 pairs, with a mean error of 47% of the mean difference. The measurements have errors too, and those of different laboratories sometimes differ severalfold. Only 9 of them aren't on metals (Ge(001), Si(001), TiO2(110), graphene), and there the median error is 31% (0.09 eV), or 26% in PBEsol.", "Against 26 measured adsorption energies of metal atoms, nearly all on metals, r²SCAN+rVV10's median error is 26% (0.53 eV; always guessing the measured median gives 15%), and it binds too strongly in 21. That misses our mark of 10%.", "A harder search from other starts, begun on another potential, was made for 19 random cases of this sort (4 slower ones, on the less symmetric faces above all, had not ended, and may do worse). It changed 1 of 18 barriers by over 0.03 eV (+0.12 eV), and 3 more had a value in only one of the searches. Rearranged structures are only met by chance, and it met one over 0.1 eV below the usual search's lowest in 4 of those cases. In one its lowest site was 0.1 eV (3%) lower.", "Thicker or wider slabs of this sort weren't tried with an adatom."], "meanings": "An adsorption energy is from the clean slab and the free atom, and is negative where the atom binds. A barrier for hopping is the highest saddle on the lowest route that was found from the adatom's lowest site to a copy of it, less that site's energy. A structure counts as rearranged, and not as a site, if an atom of the slab has left its place, or if the adatom lies over 2 Å below where it would touch the slab from above (by covalent radii).", "energies_eV": {"barrier for hopping, in the easiest direction": {"r²SCAN+rVV10": 0.223, "rev-vdW-DF2": 0.367, "RPBE": 0.143}, "adsorption energy": {"r²SCAN+rVV10": -2.328, "rev-vdW-DF2": -2.785, "RPBE": -1.593}}, "agreement_between_methods": ["The barrier for hopping spans 0.224 eV among these 3 methods, or 92% of their mean size.", "The adsorption energy spans 1.192 eV among these 3 methods, or 53% of their mean size.", "They agree on the sign of each energy that more than one of them gives."], "rates_per_second": {"about": "At 25, 100, 250 and 400 °C, for crossing one copy of that saddle from the site that its barrier counts from, by transition-state theory with no tunnelling or recrossing. Every method takes r²SCAN+rVV10's prefactors, which treat the adatom alone, on a held slab, as a quantum harmonic oscillator. The prefactors haven't been checked against measurements, and an error of 0.1 eV in a barrier changes a rate 49-fold at 25 °C and 5.6-fold at 400 °C.", "hopping, in the easiest direction": {"prefactor": "2.7e12, 2.7e12, 2.7e12, 2.7e12 (from vibrations of 3.0, 3.1 and 5.5 THz at the site, and 3.8 and 5.0 THz across the saddle)", "note": "The barrier is under 3 kT from 400 °C in RPBE. The motion is then no longer by separate hops, and the rate is only a scale.", "r²SCAN+rVV10": "4.6e8, 2.6e9, 1.9e10, 5.7e10", "rev-vdW-DF2": "1.7e6, 3.0e7, 7.8e8, 4.8e9", "RPBE": "1.0e10, 3.2e10, 1.1e11, 2.3e11", "fastest_over_slowest": "6.1e3, 1.1e3, 1.4e2, 48"}}, "routes_in_r²SCAN+rVV10": {"barrier for hopping, in the easiest direction": "Routes of this height span the whole plane. On the corrected potential one of them has 2 moves, of 1.7 and 1.7 Å, and advances by (-2.6, 1.5) Å."}, "sites_and_saddles_in_r²SCAN+rVV10": {"lowest site": {"nearest_neighbours_A": "1 O at 2.12, 2 O at 2.13, 1 Ti at 2.48, 2 Ti at 2.49", "height_over_the_clean_slab's_outermost_atom_A": 1.0, "most_displaced_atom_of_the_slab": "O, by 0.21 Å", "adatom's_Bader_charge_e": 0.25, "adatom's_Hirshfeld_moment_muB": 0.0, "change_in_the_work_function_eV": -0.64, "atoms_around_the_adatom_A": "Rh 0.00 0.00 0.00; O 0.96 -1.65 -0.92; O -1.91 0.01 -0.92; O 0.96 1.67 -0.92; Ti -0.84 -1.46 -1.82; Ti 1.69 0.01 -1.82; Ti -0.84 1.47 -1.82; N 0.00 0.01 -3.13; O -1.73 -2.99 -0.99; O 3.46 0.01 -0.99; O -1.73 3.00 -0.99; Ti 1.76 -3.04 -1.96; Ti -3.52 0.01 -1.96; Ti 1.76 3.06 -1.96"}, "saddle of the hop": {"energy_over_the_lowest_site_eV": 0.223, "nearest_neighbours_A": "2 O at 2.11, 1 Ti at 2.35", "height_over_the_clean_slab's_outermost_atom_A": 1.4, "most_displaced_atom_of_the_slab": "O, by 0.14 Å", "adatom's_Bader_charge_e": 0.51, "adatom's_Hirshfeld_moment_muB": 1.06, "cell's_moment_muB": 0.94, "change_in_the_work_function_eV": -0.97, "adatom's_rough_share_of_the_motion_along_the_path": 0.87, "atoms_around_the_adatom_A": "Rh 0.00 0.00 0.00; O -1.21 1.12 -1.33; O 1.57 -0.49 -1.33; Ti -0.27 -0.47 -2.29; O -1.18 -2.04 -1.38; O 1.46 2.53 -1.40; Ti -0.27 2.53 -2.36; Ti 2.33 1.03 -2.36; N 0.59 1.01 -3.55; Ti -2.88 1.04 -2.35; Ti 2.34 -1.97 -2.35; O -3.72 -0.48 -1.40; O 1.45 -3.46 -1.40; N -1.99 -0.47 -3.56; N 0.59 -1.96 -3.56; Ti -0.26 -3.45 -2.33; Ti -2.85 -1.95 -2.33"}, "other site 1": {"energy_over_the_lowest_site_eV": 0.026, "nearest_neighbours_A": "3 O at 2.21, 1 Ti at 2.51", "height_over_the_clean_slab's_outermost_atom_A": 1.44, "most_displaced_atom_of_the_slab": "Ti, by 0.14 Å", "adatom's_Bader_charge_e": 0.74, "adatom's_Hirshfeld_moment_muB": 1.67, "cell's_moment_muB": 1.58, "change_in_the_work_function_eV": -1.17, "atoms_around_the_adatom_A": "Rh 0.00 0.00 0.00; O -0.87 1.50 -1.37; O -0.87 -1.50 -1.37; O 1.73 0.00 -1.37; Ti 0.00 0.00 -2.51; O -3.43 0.00 -1.42; O 1.71 -2.97 -1.42; O 1.71 2.97 -1.42; Ti -0.01 -3.00 -2.37; Ti 2.60 -1.49 -2.37; Ti -2.59 1.51 -2.37; Ti -0.01 3.00 -2.37; Ti -2.59 -1.51 -2.37; Ti 2.60 1.49 -2.37; N -1.73 0.00 -3.62; N 0.87 -1.50 -3.62; N 0.87 1.50 -3.62"}}, "clean_surface": {"work_function_eV": {"r²SCAN+rVV10": 5.64, "rev-vdW-DF2": 5.91, "RPBE": 5.61}, "top_layer's_d_band_centre_from_the_Fermi_level_eV": {"r²SCAN+rVV10": {"Ti": 0.68}}}, "free_atom": {"moment_muB": {"r²SCAN+rVV10": 3.0, "rev-vdW-DF2": 3.0, "RPBE": 3.0}}, "run_times": ["r²SCAN+rVV10 relaxation of a clean slab (108 atoms): 578 s on 16 vCPUs (AMD EPYC).", "search for sites and paths on the learned potential PET-MAD-S v1.6.0 (109 atoms): 180 s on 8 vCPUs (AMD EPYC).", "r²SCAN+rVV10 single points that steer the search in the DFT code, 4 runs (109 atoms): 150 to 926 s each on 16 vCPUs (AMD EPYC, AMD EPYC 9755).", "search for sites and paths on the learned potential PET-MAD-S v1.6.0, corrected to the DFT points so far, 3 runs (109 atoms): 133 to 530 s each on 8 vCPUs (AMD EPYC).", "r²SCAN+rVV10 points that settle a minimum, and its search for lower states, in the DFT code, 2 runs (109 atoms): 732 to 1,205 s each on 16 vCPUs (AMD EPYC, Intel Xeon).", "r²SCAN+rVV10 points that settle a saddle, and its search for lower states, in the DFT code (109 atoms): 1,324 s on 16 vCPUs (Intel Xeon).", "r²SCAN+rVV10 single point of a clean slab, with the search for lower states, in the DFT code (108 atoms): 621 s on 16 vCPUs (AMD EPYC).", "r²SCAN+rVV10 states of a free atom in the DFT code (1 atoms): 56 s on 8 vCPUs (AMD EPYC).", "r²SCAN+rVV10 single points for the adatom's vibrations in the DFT code, 2 runs (109 atoms): 401 to 1,502 s each on 16 vCPUs (AMD EPYC 9755, Intel Xeon).", "rev-vdW-DF2 relaxation of a clean slab, 2 runs (108 atoms): 31 to 286 s each on 16 vCPUs (AMD EPYC).", "rev-vdW-DF2 single point of a clean slab, with the search for lower states, in the DFT code (108 atoms): 261 s on 16 vCPUs (AMD EPYC).", "rev-vdW-DF2 states of a free atom in the DFT code (1 atoms): 38 s on 8 vCPUs (AMD EPYC).", "rev-vdW-DF2 points that settle a minimum, and its search for lower states, in the DFT code, 2 runs (109 atoms): 347 to 1,418 s each on 16 vCPUs (AMD EPYC, Intel Xeon).", "rev-vdW-DF2 points that settle a saddle, and its search for lower states, in the DFT code (109 atoms): 780 s on 16 vCPUs (AMD EPYC).", "RPBE relaxation of a clean slab, 2 runs (108 atoms): 24 to 261 s each on 16 vCPUs (AMD EPYC).", "RPBE single point of a clean slab, with the search for lower states, in the DFT code (108 atoms): 226 s on 16 vCPUs (AMD EPYC).", "RPBE states of a free atom in the DFT code (1 atoms): 24 s on 8 vCPUs (AMD EPYC).", "RPBE points that settle a minimum, and its search for lower states, in the DFT code, 2 runs (109 atoms): 311 to 1,491 s each on 16 vCPUs (AMD EPYC, Intel Xeon).", "RPBE points that settle a saddle, and its search for lower states, in the DFT code (109 atoms): 957 s on 16 vCPUs (Intel Xeon)."]}